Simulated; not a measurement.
{"formula": "MgF2", "space_group": "Pbcn", "property": "Seebeck coefficient against doping and temperature", "of": {"carriers": "electrons"}, "method": {"name": "Boltzmann equation at a constant relaxation time, on HSE06's bands with spin–orbit coupling, as our own script fitted them to its levels and r²SCAN's", "program": "The DFT code and BoltzTraP2 26.3.1"}, "notes": ["BoltzTraP2 interpolated the bands from 143 k-points that symmetry leaves distinct, and misses further points near the edges by about 2 meV.", "Each mass is that of one parabolic band with as many electrons and the same conductivity or Seebeck coefficient.", "The values without an axis are for grains of all orientations side by side.", "While one sign of carrier conducts, the coefficient depends on how the relaxation time changes with energy, and not on its length. The second set of values has scattering in proportion to the density of states, which in doped crystals missed measurements by more, nearly always falling short, and sometimes had the wrong sign.", "The highest power factor is sought among the dopings of 10¹⁷ to 10²¹ per cm³ that give the coefficient the carriers' own sign, and leave the Fermi level within 0.5 eV of the gap.", "Doping only moves the Fermi level in the static crystal's bands, which is crude at 10²¹ per cm³. Phonon drag and polarons are left out, and whether the crystal can be so doped or so heated isn't calculated.", "The remaining notes are on the crystal's structure and ground state.", "The gap of a halide in r²SCAN is typically 25 to 35% too narrow, by our tests."], "caution": "Some of these results are doubtful; see the notes after them.", "values": {"net_doping_per_cm3": [1e+18, 1e+19, 1e+20, 1e+21], "seebeck_coefficient_microvolt_per_K": {"300 K": [-412, -220, -72, null], "600 K": [-501, -305, -129, null], "900 K": [-554, -357, -172, null]}, "seebeck_coefficient_with_scattering_by_density_of_states_microvolt_per_K": {"300 K": [-363, -178, -49, null], "600 K": [-454, -260, -95, null], "900 K": [-507, -311, -132, null]}, "seebeck_coefficient_by_axis_microvolt_per_K": {"a": {"300 K": [-412, -220, -72, null], "600 K": [-501, -305, -129, null], "900 K": [-554, -357, -172, null]}, "b": {"300 K": [-412, -220, -72, null], "600 K": [-501, -305, -129, null], "900 K": [-554, -357, -172, null]}, "c": {"300 K": [-412, -220, -72, null], "600 K": [-501, -305, -129, null], "900 K": [-554, -357, -172, null]}}, "conductivity_over_relaxation_time_1e18_per_ohm_m_s": {"300 K": [0.053, 0.53, 5.2, null], "600 K": [0.052, 0.52, 5.1, null], "900 K": [0.051, 0.51, 5.1, null]}, "conductivity_over_relaxation_time_by_axis_1e18_per_ohm_m_s": {"a": {"300 K": [0.052, 0.52, 5.1, null], "600 K": [0.051, 0.51, 5.0, null], "900 K": [0.051, 0.51, 5.0, null]}, "b": {"300 K": [0.053, 0.52, 5.2, null], "600 K": [0.052, 0.52, 5.1, null], "900 K": [0.051, 0.51, 5.1, null]}, "c": {"300 K": [0.054, 0.54, 5.3, null], "600 K": [0.053, 0.53, 5.2, null], "900 K": [0.052, 0.52, 5.2, null]}}, "fermi_level_above_the_conduction_band_bottom_eV": {"300 K": [-0.06, 0.01, 0.14, null], "600 K": [-0.17, -0.05, 0.13, null], "900 K": [-0.31, -0.12, 0.1, null]}, "conductivity_mass_in_electron_masses": {"300 K": [0.53, 0.53, 0.54, null], "600 K": [0.54, 0.54, 0.55, null], "900 K": [0.55, 0.55, 0.56, null]}, "seebeck_mass_in_electron_masses": {"300 K": [0.53, 0.53, 0.53, null], "600 K": [0.53, 0.53, 0.53, null], "900 K": [0.53, 0.53, 0.54, null]}, "highest_power_factor_over_relaxation_time_1e10_W_per_m_K2_s": {"300 K": 3.1, "600 K": 8.5, "900 K": 16}, "doping_at_that_power_factor_per_cm3": {"300 K": 3e+19, "600 K": 1e+20, "900 K": 2e+20}, "seebeck_coefficient_at_that_power_factor_microvolt_per_K": {"300 K": -131, "600 K": -132, "900 K": -132}, "gap_of_these_bands_eV": 9.66}, "structure": {"cell": {"a": 4.582, "b": 5.554, "c": 5.045}, "sites": [["Mg", "4c", 0, 0.1565, 0.25], ["F", "8d", 0.2297, 0.1151, 0.5822]], "relaxed_in": "r²SCAN", "starting_structure": "a calculated one from the Materials Cloud three-dimensional crystals database, as copied in the data set Massive Atomic Diversity"}, "ground_state": {"method": "r²SCAN", "program": "dft", "energy_above_hull_meV_per_atom": 7, "magnetic_order": "none"}, "notes_on_the_results": {"notes": ["The bands are r²SCAN's, corrected by a fit to HSE06's own levels at 45 k-points. Near the edges the fit misses a point that is left out of it by about 2 meV, on average.", "The bands have a gap of 9.66 eV, against a gap of 8.27 eV in r²SCAN with spin–orbit coupling.", "Within 0.3 eV of their bottom, the conduction bands have minima at Γ (one valley).", "A null Seebeck coefficient at one doping is where the Fermi level would lie over 0.5 eV beyond the gap, which wasn't calculated.", "The remaining notes are on the crystal's structure and ground state.", "The crystal lies 7 meV per atom above another structure of this formula, one from the Materials Project in space group P4_2/mnm."], "on_the_method": {"known_error": "In our only tests with gaps over 1 eV in r²SCAN, on three oxides and TiCoSb, whose gaps reach 2.2 eV, it fell short of all 14 measured coefficients, typically by a third."}}, "run_times": {"this_property": ["r²SCAN+SOC single point with band energies, 4 runs (12 atoms, 72 k-points): from 7 s (bands at 12 k-points) to 13 s (bands at 83 k-points) on 16 vCPUs (AMD EPYC), summing to 39 s.", "Gaussian-process model of a hybrid's correction to the bands, 3 runs: 1 to 2 s each on 4 vCPUs (Intel Xeon), summing to 4 s.", "HSE06+SOC single point with band energies, 2 runs (12 atoms, 36 k-points, light settings): 53 s (bands at 15 k-points) and 58 s (bands at 18 k-points) on 16 vCPUs (AMD EPYC).", "BoltzTraP2, band interpolation and Boltzmann transport (12 atoms, 13 bands, 143 irreducible k-points): 8 s on 4 vCPUs (Intel Xeon).", "BoltzTraP2, band interpolation and search for valleys (12 atoms, 13 bands, 143 irreducible k-points): 3 s on 4 vCPUs (Intel Xeon).", "Together these used 41 vCPU-minutes."]}}